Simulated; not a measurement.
{"material": "amorphous Y₁O₁.₂₉N₀.₁₄ on monolayer WS₂", "family": "amorphous insulators on monolayer channels", "design": {"channel": "WS2", "host": "Y", "guest": "Y", "share": 0.4, "nitrogen": 0.1}, "what": "one periodic stack of amorphous Y₁O₁.₂₉N₀.₁₄ and monolayer WS₂, with two interfaces", "formula": "W12Y45H8N7O61S24", "method": "A stack is periodic, with one perfect trigonal prismatic sheet of 12 formula units between the two faces of a film of the insulator. The film was melted and quenched alone by the learned potential PET-MAD, with every mass set to 25 u, and four hydrogens on each face, which extra anions balance (two H₂O in an oxide). Restraints kept it within 21 Å, the anions apart, and each hydrogen on an anion near its face. That potential, with D3's dispersion, laid the sheet on the film and set the stack's height. Then r²SCAN+rVV10 relaxed its atoms for up to about eight steps at Γ, and r²SCAN at one other k-point lined up the sheet and the film's middle by the potentials at their atoms. The insulator's edges are medians over 6 cells of the glass alone, which PET-MAD quenched and r²SCAN relaxed. They are from PBE0 with 1/ε∞ of exact exchange, in one snapshot of PET-MAD's zero-point and 300 K vibrations. The sheet is cut from the 2H crystal, as r²SCAN+rVV10 relaxes that. Its edges are the free sheet's in HSE06, each moved as spin–orbit coupling moves r²SCAN's. The code is our DFT code, but for the crystal, the spin–orbit shifts and the glass's ε∞, which are VASP's.", "check_against_measurements": {"summary": "This method failed its check, against 20 barriers for holes by photoemission on MoS₂ and WS₂ of one or more layers. A change of insulator was 1.31 eV off (root mean square), where 0.5 was allowed and predicting no change gives 1.28. The values were 1.0 eV off, and the worst, one each of TiO₂ and ZnO, 2.5 eV. Three changes of channel on silica were 0.95 eV off, against 0.57. Six conduction edges by internal photoemission were from 0.4 eV too low to 1.4 eV too high. These figures are from before hydrogen was tethered to the anions in the melt. The channel's gap, which the barrier for electrons subtracts, is unchecked, as are the density, the permittivity and the bonds.", "properties": {}}, "caveats": ["The barriers rest on the dipoles of the film's faces, which the potential and the assumed amount of hydrogen set, and the standard errors leave that out. The potential feels no long-range field, and nothing keeps a film unpolarised. So a stack's barriers are for the film's middle, between faces whose own can differ by 2 eV. An insulator that is grown on a sheet may meet it quite differently, and its screening of the sheet's gap isn't included.", "A stack has a gap if r²SCAN gives it over 0.3 eV at its one k-point. The others are averaged in, and the mean is unsound if they are the majority.", "By our own rule, a cell is partly crystallised if its cations' strongest Bragg peak is over half a perfect crystal's. Glassy ones have 0.15 to 0.4 of it, and some lie between.", "The hybrid's gaps of these glasses can miss those of real films by about 2 eV either way. Silica's is 9.9 eV against a measured 8.9 (Afanas'ev and Stesmans, 2000).", "The quick quench leaves defects in some films, such as molecules of water, or silicon with under four anions."], "against_photoemission": "This very pair wasn't compared. In the check's Y₂O₃ on monolayer WS₂, the barrier for holes is 1.40 eV below one group's measured value. Nitrogen moves the valence edge, and this design may miss by another amount.", "this_stack": {"electron_barrier_ev": 2.878, "hole_barrier_ev": -0.663, "r2scan_gap_at_one_k_point_ev": 0.31}, "mean_of_all_stacks": {"electron_barrier_ev": null, "hole_barrier_ev": null, "percent_with_a_gap": 37.5}, "partly_crystallised": false, "strongest_bragg_peak_of_the_cations": 0.458, "closest_pair_across_without_hydrogen": {"atoms": "S–O", "angstrom": 2.88}, "hydrogens_on_no_anion": 0, "oxygens_with_two_or_more_hydrogens": 0, "quench_ps": 14.7, "structure_from_learned_potential": {"lattice_angstrom": [[10.97, 0.0, 0.0], [-5.485, 9.5, 0.0], [0.0, 0.0, 26.037]], "sites_fractional": [["W", 0.1712, 0.6708, 0.0597], ["S", 0.8381, 0.3371, 0.9995], ["S", 0.8375, 0.338, 0.1197], ["W", 0.3368, 0.0036, 0.0606], ["S", 0.0055, 0.6716, 0.9994], ["S", 0.004, 0.6713, 0.1193], ["W", 0.1711, 0.1718, 0.0609], ["S", 0.8398, 0.8382, 0.9984], ["S", 0.8373, 0.8368, 0.1189], ["W", 0.3373, 0.5039, 0.0596], ["S", 0.0064, 0.1722, 0.9999], ["S", 0.0032, 0.1703, 0.1203], ["W", 0.5049, 0.8377, 0.0593], ["S", 0.171, 0.5043, 0.9998], ["S", 0.1714, 0.5053, 0.1199], ["W", 0.5032, 0.3364, 0.0596], ["S", 0.1721, 0.0073, 0.0011], ["S", 0.1697, 0.0033, 0.1203], ["W", 0.6725, 0.6719, 0.0583], ["S", 0.3368, 0.3368, 0.9998], ["S", 0.3397, 0.3397, 0.12], ["W", 0.8389, 0.0041, 0.0589], ["S", 0.5036, 0.6704, 0.9991], ["S", 0.5069, 0.6706, 0.1185], ["W", 0.672, 0.171, 0.0598], ["S", 0.3377, 0.8382, 0.0], ["S", 0.338, 0.8366, 0.1198], ["W", 0.8388, 0.5037, 0.0592], ["S", 0.5028, 0.169, 0.0007], ["S", 0.5052, 0.1706, 0.1202], ["W", 0.0045, 0.8379, 0.0594], ["S", 0.6708, 0.5026, 0.9996], ["S", 0.6711, 0.5047, 0.1175], ["W", 0.0045, 0.3375, 0.0601], ["S", 0.6709, 0.0045, 0.999], ["S", 0.673, 0.0038, 0.1181], ["O", 0.8776, 0.712, 0.3363], ["O", 0.1272, 0.7108, 0.5904], ["O", 0.8748, 0.5316, 0.7227], ["N", 0.705, 0.8138, 0.656], ["N", 0.1394, 0.826, 0.4843], ["O", 0.3934, 0.6747, 0.2297], ["Y", 0.9821, 0.761, 0.419], ["Y", 0.4783, 0.8285, 0.2973], ["N", 0.4342, 0.815, 0.4533], ["O", 0.6383, 0.2584, 0.3109], ["Y", 0.6486, 0.336, 0.7133], ["O", 0.432, 0.8852, 0.8342], ["Y", 0.4201, 0.4974, 0.374], ["O", 0.1825, 0.4479, 0.7919], ["O", 0.2982, 0.2592, 0.3411], ["Y", 0.7835, 0.5116, 0.8117], ["N", 0.3448, 0.2253, 0.8308], ["Y", 0.2658, 0.7246, 0.5168], ["O", 0.7888, 0.2061, 0.4283], ["O", 0.1758, 0.6658, 0.7267], ["Y", 0.9888, 0.4115, 0.7465], ["O", 0.1179, 0.5136, 0.4783], ["Y", 0.6751, 0.769, 0.7425], ["O", 0.5612, 0.5882, 0.3037], ["O", 0.0976, 0.6928, 0.3723], ["Y", 0.0371, 0.7567, 0.7419], ["O", 0.8756, 0.693, 0.6224], ["O", 0.1795, 0.3549, 0.4094], ["O", 0.6459, 0.4123, 0.6366], ["Y", 0.2767, 0.6814, 0.7984], ["O", 0.2352, 0.3865, 0.2355], ["O", 0.6969, 0.9365, 0.5137], ["Y", 0.5896, 0.2262, 0.5879], ["O", 0.708, 0.5537, 0.2301], ["Y", 0.925, 0.0323, 0.501], ["Y", 0.7794, 0.1933, 0.3433], ["Y", 0.2111, 0.3721, 0.4902], ["O", 0.9822, 0.2449, 0.53], ["Y", 0.7068, 0.5024, 0.3127], ["O", 0.4285, 0.0828, 0.4353], ["O", 0.6926, 0.0992, 0.6103], ["O", 0.438, 0.6432, 0.7492], ["O", 0.2967, 0.256, 0.7186], ["Y", 0.5786, 0.8731, 0.5911], ["O", 0.0274, 0.6371, 0.8178], ["O", 0.4314, 0.2922, 0.2468], ["O", 0.4333, 0.9726, 0.5485], ["O", 0.6873, 0.9668, 0.3306], ["O", 0.4648, 0.13, 0.6678], ["Y", 0.2804, 0.259, 0.6364], ["Y", 0.9441, 0.9186, 0.638], ["Y", 0.3464, 0.0087, 0.8651], ["O", 0.9863, 0.3713, 0.3218], ["O", 0.0799, 0.4444, 0.6615], ["O", 0.5781, 0.4046, 0.3852], ["O", 0.6933, 0.628, 0.5306], ["Y", 0.314, 0.6179, 0.6703], ["Y", 0.3158, 0.0815, 0.7417], ["O", 0.8627, 0.3985, 0.5771], ["N", 0.3044, 0.6166, 0.339], ["N", 0.4268, 0.8461, 0.6543], ["Y", 0.1106, 0.8571, 0.3031], ["Y", 0.1076, 0.1249, 0.3878], ["O", 0.3443, 0.1585, 0.5771], ["Y", 0.1093, 0.5024, 0.3877], ["O", 0.1755, 0.9694, 0.3825], ["Y", 0.608, 0.0315, 0.694], ["Y", 0.632, 0.5966, 0.6128], ["Y", 0.4409, 0.1813, 0.3614], ["O", 0.0889, 0.6744, 0.2502], ["Y", 0.9249, 0.2484, 0.617], ["Y", 0.9467, 0.5443, 0.6389], ["N", 0.3851, 0.964, 0.3179], ["O", 0.8565, 0.7552, 0.7829], ["O", 0.1711, 0.8902, 0.9092], ["O", 0.6329, 0.681, 0.4075], ["Y", 0.6524, 0.0917, 0.8177], ["Y", 0.9469, 0.7147, 0.5395], ["O", 0.1819, 0.9231, 0.7986], ["O", 0.5505, 0.9764, 0.227], ["O", 0.1562, 0.1511, 0.4759], ["O", 0.2201, 0.0083, 0.2415], ["Y", 0.4722, 0.5009, 0.2285], ["Y", 0.366, 0.4163, 0.7736], ["Y", 0.8835, 0.369, 0.4946], ["O", 0.0513, 0.1505, 0.6339], ["Y", 0.6289, 0.4575, 0.4674], ["Y", 0.1682, 0.5225, 0.2681], ["O", 0.8632, 0.561, 0.4672], ["Y", 0.7779, 0.8394, 0.3533], ["Y", 0.1955, 0.1859, 0.2635], ["Y", 0.4483, 0.1012, 0.2444], ["O", 0.6369, 0.2775, 0.506], ["O", 0.4311, 0.4723, 0.4677], ["O", 0.7998, 0.3219, 0.7994], ["O", 0.5926, 0.4641, 0.767], ["O", 0.4243, 0.6752, 0.5534], ["O", 0.0114, 0.0237, 0.313], ["O", 0.4004, 0.4844, 0.6379], ["Y", 0.2973, 0.9272, 0.6226], ["Y", 0.0039, 0.7979, 0.8601], ["Y", 0.5851, 0.0425, 0.4752], ["O", 0.5758, 0.1666, 0.8845], ["O", 0.7955, 0.6151, 0.8859], ["O", 0.9093, 0.9344, 0.423], ["Y", 0.3067, 0.8579, 0.3976], ["O", 0.8036, 0.2618, 0.6921], ["Y", 0.56, 0.7148, 0.4812], ["O", 0.9795, 0.9229, 0.556], ["O", 0.1418, 0.9343, 0.6832], ["O", 0.5292, 0.1229, 0.7622], ["Y", 0.2782, 0.0521, 0.4995], ["O", 0.6948, 0.9688, 0.7615], ["H", 0.4015, 0.7281, 0.1992], ["H", 0.0759, 0.6938, 0.2151], ["H", 0.6144, 0.9807, 0.2008], ["H", 0.7548, 0.5328, 0.2033], ["H", 0.2614, 0.2077, 0.8536], ["H", 0.6124, 0.2022, 0.9181], ["H", 0.7585, 0.5799, 0.9197], ["H", 0.432, 0.2842, 0.853]]}, "structure_after_r2scan": {"lattice_angstrom": [[10.97, 0.0, 0.0], [-5.485, 9.5, 0.0], [0.0, 0.0, 26.037]], "sites_fractional": [["W", 0.1779, 0.7494, 0.0574], ["S", 0.8455, 0.4168, 0.9975], ["S", 0.845, 0.4149, 0.1182], ["W", 0.344, 0.0825, 0.0573], ["S", 0.0103, 0.748, 0.9977], ["S", 0.0124, 0.7495, 0.1185], ["W", 0.1786, 0.249, 0.0582], ["S", 0.8468, 0.9165, 0.997], ["S", 0.8451, 0.916, 0.1177], ["W", 0.3457, 0.5835, 0.0572], ["S", 0.013, 0.2499, 0.9974], ["S", 0.0118, 0.2493, 0.1182], ["W", 0.5121, 0.9171, 0.057], ["S", 0.1781, 0.5826, 0.9972], ["S", 0.1793, 0.5829, 0.1177], ["W", 0.5113, 0.4156, 0.0578], ["S", 0.1777, 0.0828, 0.9973], ["S", 0.1784, 0.0826, 0.1184], ["W", 0.6787, 0.7503, 0.057], ["S", 0.3449, 0.4154, 0.9974], ["S", 0.346, 0.4173, 0.1179], ["W", 0.8463, 0.0833, 0.0574], ["S", 0.5118, 0.75, 0.9966], ["S", 0.5128, 0.7512, 0.1165], ["W", 0.6788, 0.2492, 0.0574], ["S", 0.3445, 0.9162, 0.9969], ["S", 0.3451, 0.9164, 0.1176], ["W", 0.8453, 0.5825, 0.0585], ["S", 0.5114, 0.2498, 0.9975], ["S", 0.5117, 0.2482, 0.118], ["W", 0.0126, 0.9158, 0.0578], ["S", 0.6783, 0.5819, 0.9982], ["S", 0.6774, 0.5843, 0.1178], ["W", 0.012, 0.4159, 0.0577], ["S", 0.68, 0.0833, 0.997], ["S", 0.6793, 0.0829, 0.1173], ["O", 0.8804, 0.6933, 0.3348], ["O", 0.1211, 0.6902, 0.5905], ["O", 0.8726, 0.5112, 0.7252], ["N", 0.7007, 0.7955, 0.6575], ["N", 0.1427, 0.8144, 0.4846], ["O", 0.4049, 0.6285, 0.2292], ["Y", 0.9816, 0.7399, 0.4203], ["Y", 0.4688, 0.791, 0.2975], ["N", 0.4301, 0.794, 0.4526], ["O", 0.6644, 0.2424, 0.3192], ["Y", 0.6435, 0.3142, 0.7143], ["O", 0.4239, 0.8656, 0.8373], ["Y", 0.4205, 0.4663, 0.3763], ["O", 0.1788, 0.4264, 0.7915], ["O", 0.2958, 0.2314, 0.344], ["Y", 0.7861, 0.4982, 0.8103], ["N", 0.3469, 0.2133, 0.8309], ["Y", 0.2629, 0.7047, 0.5169], ["O", 0.7981, 0.1778, 0.4301], ["O", 0.173, 0.6445, 0.7286], ["Y", 0.985, 0.3897, 0.7468], ["O", 0.1175, 0.493, 0.4792], ["Y", 0.6706, 0.7475, 0.7429], ["O", 0.5587, 0.5397, 0.3046], ["O", 0.0981, 0.6664, 0.3743], ["Y", 0.0381, 0.7376, 0.7402], ["O", 0.8739, 0.6753, 0.6251], ["O", 0.1836, 0.3336, 0.4122], ["O", 0.6509, 0.3954, 0.6378], ["Y", 0.2753, 0.6613, 0.7995], ["O", 0.2263, 0.3361, 0.2351], ["O", 0.6923, 0.9154, 0.5141], ["Y", 0.5926, 0.2072, 0.5885], ["O", 0.6929, 0.4849, 0.2297], ["Y", 0.922, 0.0145, 0.5027], ["Y", 0.7977, 0.1618, 0.3443], ["Y", 0.2125, 0.3541, 0.4928], ["O", 0.9838, 0.2276, 0.5326], ["Y", 0.7155, 0.4741, 0.3168], ["O", 0.4263, 0.0634, 0.4316], ["O", 0.6914, 0.0773, 0.6112], ["O", 0.4341, 0.6263, 0.7505], ["O", 0.3012, 0.237, 0.7182], ["Y", 0.5735, 0.8519, 0.5907], ["O", 0.0277, 0.6257, 0.8195], ["O", 0.4158, 0.2323, 0.2538], ["O", 0.4326, 0.9528, 0.5479], ["O", 0.6715, 0.9295, 0.3309], ["O", 0.4679, 0.1114, 0.6679], ["Y", 0.2793, 0.2411, 0.6364], ["Y", 0.94, 0.8998, 0.6402], ["Y", 0.3419, 0.9968, 0.8643], ["O", 0.9946, 0.3534, 0.3221], ["O", 0.0737, 0.425, 0.6626], ["O", 0.5787, 0.3794, 0.3867], ["O", 0.6905, 0.6063, 0.5326], ["Y", 0.3086, 0.5993, 0.6708], ["Y", 0.3151, 0.0596, 0.7394], ["O", 0.8548, 0.3717, 0.5777], ["N", 0.3054, 0.5812, 0.3365], ["N", 0.4209, 0.827, 0.6543], ["Y", 0.1064, 0.8028, 0.3035], ["Y", 0.1087, 0.1032, 0.3929], ["O", 0.3473, 0.1419, 0.5785], ["Y", 0.1159, 0.4799, 0.3879], ["O", 0.1578, 0.9353, 0.3769], ["Y", 0.6054, 0.0088, 0.694], ["Y", 0.632, 0.5783, 0.6144], ["Y", 0.4519, 0.1633, 0.3553], ["O", 0.1032, 0.6392, 0.2455], ["Y", 0.9226, 0.2272, 0.618], ["Y", 0.935, 0.5187, 0.639], ["N", 0.3702, 0.9277, 0.3137], ["O", 0.8604, 0.7434, 0.7814], ["O", 0.1602, 0.9087, 0.9087], ["O", 0.6354, 0.6555, 0.4085], ["Y", 0.6477, 0.071, 0.8184], ["Y", 0.9461, 0.6988, 0.541], ["O", 0.1807, 0.9071, 0.7979], ["O", 0.5237, 0.9234, 0.2206], ["O", 0.1565, 0.1316, 0.4798], ["O", 0.1797, 0.9567, 0.2406], ["Y", 0.4652, 0.4463, 0.2342], ["Y", 0.3648, 0.399, 0.772], ["Y", 0.8843, 0.3479, 0.4949], ["O", 0.0505, 0.1319, 0.6363], ["Y", 0.6298, 0.4374, 0.4684], ["Y", 0.1696, 0.4816, 0.2675], ["O", 0.8641, 0.5417, 0.4697], ["Y", 0.782, 0.8232, 0.3558], ["Y", 0.1749, 0.142, 0.2711], ["Y", 0.4061, 0.0362, 0.2389], ["O", 0.634, 0.2517, 0.5053], ["O", 0.432, 0.4502, 0.4692], ["O", 0.7945, 0.3036, 0.802], ["O", 0.5934, 0.4526, 0.7671], ["O", 0.4192, 0.6519, 0.5529], ["O", 0.9826, 0.0337, 0.3215], ["O", 0.3999, 0.4669, 0.6413], ["Y", 0.2946, 0.9082, 0.6209], ["Y", 0.0008, 0.7903, 0.8562], ["Y", 0.5852, 0.0222, 0.4741], ["O", 0.5678, 0.1338, 0.8896], ["O", 0.7949, 0.6063, 0.8841], ["O", 0.9088, 0.9093, 0.427], ["Y", 0.3044, 0.8424, 0.399], ["O", 0.7985, 0.2411, 0.6937], ["Y", 0.5584, 0.6931, 0.4812], ["O", 0.9674, 0.9014, 0.5586], ["O", 0.1427, 0.9162, 0.6826], ["O", 0.525, 0.1014, 0.7633], ["Y", 0.2876, 0.0405, 0.5001], ["O", 0.6892, 0.947, 0.7634], ["H", 0.4256, 0.6952, 0.2018], ["H", 0.1034, 0.6771, 0.2121], ["H", 0.6112, 0.9479, 0.2042], ["H", 0.7378, 0.452, 0.2063], ["H", 0.2639, 0.1957, 0.8539], ["H", 0.6211, 0.2189, 0.9088], ["H", 0.749, 0.5841, 0.917], ["H", 0.4348, 0.2772, 0.852]]}, "definitions": "The barrier for holes is the channel's valence edge less the insulator's, and that for electrons is the insulator's conduction edge less the channel's. By our own rule, the glass's valence edge passes over one filled level for every 20 anions, which in oxides usually puts it 0.2 to 0.7 eV under the highest, and with nitrogen can put it further. Its conduction edge passes over up to as many empty levels that are spread over fewer than ten atoms.", "notes_on_the_results": {"why_null": "Most of this design's stacks have no gap, so charge can cross their interfaces and pin the line-up. The mean barriers are left null, as are those of each stack with no gap."}, "run_times": ["r²SCAN and HSE06 on the channel in our DFT code, 2 runs (3 to 12 atoms): 22 to 28 s each on 16 vCPUs (AMD EPYC, Intel Xeon).", "melt, quench and vibrations of the glass with PET-MAD, 6 runs (102 atoms): 1,821 to 2,378 s each on 4 vCPUs (AMD EPYC).", "r²SCAN relaxation of the glass in our DFT code, 6 runs (102 atoms): 200 to 579 s each on 16 vCPUs (AMD EPYC, Intel Xeon).", "levels of the glass in our DFT code, once with HSE06 and twice with dielectric-dependent PBE0, 6 runs (102 atoms): 327 to 630 s each on 16 vCPUs (AMD EPYC, Intel Xeon).", "melt and quench of the film with PET-MAD, 16 runs (121 atoms): 1,274 to 2,051 s each on 4 vCPUs (AMD EPYC, Intel Xeon).", "relaxation of the sheet on the film with PET-MAD and D3, 16 runs (157 atoms): 256 to 675 s each on 4 vCPUs (AMD EPYC, Intel Xeon).", "r²SCAN+rVV10 relaxation of the stack in our DFT code, 16 runs (157 atoms): 77 to 221 s each on 16 vCPUs (AMD EPYC, Intel Xeon)."]}